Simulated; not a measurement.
{"formula": "Sc3TaCo4", "space_group": "Pmmm", "property": "optical response and colour of a metal", "method": {"name": "r²SCAN", "program": "dft", "known_error": "In our tests on 21 metals, its reflectance near 633 nm missed the measured one by 4 percentage points in the median, but by 19 to 28 in copper, TiN and AuAl₂, and in an earlier test by 38 in VN."}, "notes": ["The spectrum is that of independent particles, without local fields or spin–orbit coupling. The free electrons' damping isn't calculated, but taken as 0.1 eV. The transitions between bands are smeared by 0.1 eV, and their lifetimes, which would smooth peaks and dips, are left out.", "A reflectance is a flat surface's at normal incidence, and the colour is that of its mirror reflection in daylight. They and ε are means over polarisations. The film is free-standing and has that mean ε, and the sunlight is AM1.5G. The sphere is far smaller than the wavelength, and a value for a range is a mean over photon energy.", "These are the figures of the magnetic order that is given, and can change much with that order. The plasma energy and colour can be far off if the moments are false.", "The lowest plasmon is taken as the first energy at which ε₁ rises through zero with an ε₂ under 2, or under 5 if that zero is sharp. The strongest peak of energy loss can lie far higher. Over 8 eV ε₁ often grazes zero, so the plasmon can be many eV wide, and another zero could have counted. Its energy hasn't been tested against measurement.", "The remaining notes are on the crystal's structure and ground state.", "r²SCAN puts the magnetic metals Cr, Fe and Co too low in energy beside many of their compounds, so one that has been made can seem unstable, most of all where that element is among its competing phases.", "r²SCAN can give a metal moments that are too large, or that the real one lacks, and can choose the wrong order."], "structure": {"cell": {"a": 3.104, "b": 4.417, "c": 8.872}, "sites": [["Sc", "1a", 0, 0, 0], ["Sc", "2r", 0, 0.5, 0.2482], ["Ta", "1c", 0, 0, 0.5], ["Co", "1f", 0.5, 0.5, 0], ["Co", "1h", 0.5, 0.5, 0.5], ["Co", "2s", 0.5, 0, 0.2685]], "relaxed_in": "r²SCAN", "starting_structure": "a guess, made by putting other elements into another crystal's structure, and relaxing or resizing it with learned potentials"}, "values": {"unscreened_plasma_energy_of_free_electrons_eV": 3.65, "least_unscreened_plasma_energy_over_polarisations_eV": 2.83, "polarisation_of_plasmon_and_onset": "along a", "lowest_plasmon_eV": 14.8, "interband_onset_eV": null, "reflectance_percent": {"450 nm": 52, "550 nm": 49, "633 nm": 45, "650 nm": 45}, "permittivity_at_633_nm": {"ε1": 12, "ε2": 16}, "interband_ε2": {"0.5 eV": 52, "0.75 eV": 20, "1 eV": 12, "1.25 eV": 13, "1.5 eV": 15, "2 eV": 16, "3 eV": 18, "5 eV": 11}, "colour_CIELAB": {"L*": 75, "a*": -2, "b*": -3, "C*": 4}, "sunlight_absorbed_by_an_opaque_piece_percent": 50, "daylight_through_a_10_nm_film_percent": 21, "width_of_hyperbolic_range_eV": 0.0, "absorption_of_a_small_sphere_in_water_um2_per_um3": {"400 to 700 nm": 10, "700 to 1350 nm": 6.5}, "mean_interband_ε2_from_800_to_2500_nm": 19}, "ground_state": {"method": "r²SCAN", "program": "dft", "energy_above_hull_meV_per_atom": 5, "magnetic_order": "ferromagnetic"}, "notes_on_the_results": {"notes": ["The free electrons' plasma energy is 3.65 eV (4.3 along a, 3.7 along b and 2.8 along c). The plasmon is given for light polarised along a, where the crystal conducts best. That polarisation's ε₁ first rises through zero at 1.06 eV, but with an ε₂ of 11 that is too damped to count as a plasmon. The lowest zero that is sharp, or has little loss, is the plasmon at 14.80 eV.", "Up to 8 eV, the mean ε₂ of the transitions between bands has a local peak of 22 at 2.5 eV. For light polarised along a, the ε₂ of the transitions between bands is already over 1 at 0.3 eV, the lowest energy that is looked at, so no onset is given. A clear window, in which it stays under 1 just above the plasmon, is looked for only where the plasmon lies under 5 eV.", "Between 0.5 and 5 eV, a small sphere of it in water absorbs with its most prominent peak at 1.02 eV, where its cross-section for each volume is 8.0 μm² per μm³ and ε is −2.2 + 11i for the polarisation that absorbs most. By 5 eV that cross-section has risen further, to 47. The sphere's plasmon needs ε₁ near −3.5 and a small ε₂.", "From 3.03 eV to 3.41 eV, ε₁ is negative for one polarisation and positive for another, and that is the widest of several such stretches. But to count as hyperbolic it has to be larger in size than ε₂ in both, and no such range is 0.05 eV wide. Within that stretch it comes nearest at 3.28 eV, where ε is −0.71 + 16i along a, 0.59 + 16i along b and 3.0 + 16i along c."]}, "run_times": {"this_property": ["r²SCAN single point with independent-particle optics (8 atoms, 704 k-points, 352-point k-mesh for the optics, 140 bands, k·p interpolation between the k-points, spin-polarised): 70 s on 16 vCPUs (AMD EPYC)."]}}